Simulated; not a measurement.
{"formula": "MnInO3", "space_group": "P2_1/m", "property": "refractive index and optical absorption", "method": {"name": "r²SCAN+U by independent particles, moved to HSE06's gap, without excitons, local fields, phonons or spin–orbit coupling", "program": "dft", "known_error": "We have no test on magnets, and in our tests on 54 other crystals with direct gaps over 1.2 eV, it missed the refractive index measured below the gap by 3% on average."}, "notes": ["In a magnet one shift for all transitions is crude, and those within an ion's own shell, which colour many such crystals, are missing.", "Spin–orbit coupling, which is left out, may change the gap and this spectrum.", "The onsets share the error of HSE06's gap. In our tests on 44 magnetic insulators of 3d metals, HSE06 missed the measured gap, mostly an edge of absorption, by 0.7 eV on average, and was usually too wide.", "The remaining notes are on the crystal's structure and ground state.", "Another structure of this formula, one from the Materials Project in space group P6_3cm, lies 65 meV per atom below the crystal.", "In our tests on oxides, the gap in r²SCAN with a U missed measured ones by 0.5 eV on average, and was about as often too wide as too narrow.", "r²SCAN+U can choose the wrong magnetic order, or give one to a crystal that really has none."], "values": {"refractive_index_at_long_wavelengths": 2.17, "electronic_permittivity": 4.72, "refractive_index_at_589_nm": 2.27, "refractive_index_at_589_nm_by_polarisation": {"at 9° from a": 2.05, "nearly perpendicular to the ab plane": 2.28, "along b": 2.47}, "birefringence_at_long_wavelengths": 0.336, "birefringence_at_589_nm": 0.419, "abbe_number": 14, "onset_of_direct_absorption_at_1_per_μm_eV": 3.3, "onset_above_band_gap_eV": 0.55, "onset_of_direct_absorption_at_10_per_μm_eV": 3.5, "direct_absorption_at_589_nm_per_μm": 0, "efficiency_of_an_ideal_solar_cell_0.5_μm_thick_by_direct_absorption_percent": 1.8}, "structure": {"cell": {"a": 5.64, "b": 3.634, "c": 5.953, "beta": 104.39}, "sites": [["Mn", "2e", 0.2233, 0.25, 0.4951], ["In", "2e", 0.7538, 0.25, 0.0282], ["O", "2e", 0.1452, 0.25, 0.1627], ["O", "2e", 0.3804, 0.25, 0.8228], ["O", "2e", 0.8222, 0.25, 0.4799]], "relaxed_in": "r²SCAN+U (U = 1.7 eV on Mn)", "starting_structure": "a calculated one from the Alexandria database"}, "ground_state": {"method": "r²SCAN+U", "program": "dft", "energy_above_hull_meV_per_atom": 66, "magnetic_order": "antiferromagnetic"}, "notes_on_the_results": {"notes": ["Every transition is moved up by 1.13 eV, which makes the least direct gap 3.28 eV, as in HSE06. The band gap in HSE06 is 2.76 eV, and without phonons nothing is absorbed between the two.", "The transition across r²SCAN+U's least direct gap, at Γ, is allowed: its Kane energy 2|p|²/m is 1.42 eV, as a mean over polarisations.", "Some polarisation reaches 1 per μm at 3.28 eV, and at 3.58 eV all of them do, a spread of 0.31 eV. The first polarisation lies perpendicular to the ab plane and the last along a, 87° apart.", "Up to 10 eV, the mean ε₂, smoothed by 0.1 eV, has peaks of 3.3 at 3.7 eV and 5.6 at 6.0 eV.", "Sunlight (AM1.5G) offers 3.4 mA/cm² above the band gap of 2.76 eV, of which a film 500 nm thick on a mirror, with no reflection at its front, absorbs 0.8 by direct transitions. With only the radiative loss of a perfect absorber with that gap, a film's efficiency would be 1.8%. With so indirect a gap a real film also absorbs with a phonon's help, as silicon does, and could be far more efficient."]}, "run_times": {"this_property": ["HSE06 single point with band energies (10 atoms, 54 k-points, bands at 10 k-points, spin-polarised): 39 s on 16 vCPUs (Intel Xeon).", "r²SCAN+U single point with independent-particle optics (10 atoms, 320 k-points, 160-point k-mesh for the optics, 84 bands, k·p interpolation between the k-points, spin-polarised): 62 s on 16 vCPUs (Intel Xeon).", "r²SCAN+U single point with independent-particle optics (10 atoms, 320 k-points, 1 k-point for the optics, 25 empty bands, spin-polarised): 72 s on 16 vCPUs (Intel Xeon).", "Together these used 46 vCPU-minutes."]}}